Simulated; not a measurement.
{"formula": "YTi(PO4)2", "space_group": "C2", "property": "refractive index and optical absorption", "method": {"name": "r²SCAN+U by independent particles, moved to HSE06's gap, without excitons, local fields, phonons or spin–orbit coupling", "program": "dft", "known_error": "We have no test on magnets, and in our tests on 54 other crystals with direct gaps over 1.2 eV, it missed the refractive index measured below the gap by 3% on average."}, "notes": ["In a magnet one shift for all transitions is crude, and those within an ion's own shell, which colour many such crystals, are missing.", "The onsets share the error of HSE06's gap. In our tests on seven magnetic oxides of Ti or V, HSE06's gap was 0.9 to 2.2 eV wider than the measured one.", "Coordinates of k are in the reciprocal axes of the conventional cell.", "The remaining notes are on the crystal's structure and ground state.", "r²SCAN+U can choose the wrong magnetic order, or give one to a crystal that really has none.", "A U can give moments to a compound with one d electron that really has none, as it does the metal SrVO₃, and VO₂, whose ions really pair."], "caution": "The crystal's structure or ground state is in some doubt; see the notes after the results.", "values": {"refractive_index_at_long_wavelengths": 1.75, "electronic_permittivity": 3.06, "refractive_index_at_589_nm": 1.77, "refractive_index_at_589_nm_by_polarisation": {"along b": 1.73, "at 32° from c": 1.76, "at 34° from a": 1.82}, "birefringence_at_long_wavelengths": 0.078, "birefringence_at_589_nm": 0.085, "abbe_number": 49, "onset_of_direct_absorption_at_1_per_μm_eV": 3.53, "onset_above_band_gap_eV": 0.21, "onset_of_direct_absorption_at_10_per_μm_eV": 6.08, "direct_absorption_at_589_nm_per_μm": 0, "efficiency_of_an_ideal_solar_cell_0.5_μm_thick_by_direct_absorption_percent": 0.7}, "structure": {"cell": {"a": 7.818, "b": 5.245, "c": 7.04, "beta": 92.36}, "sites": [["Y", "2a", 0, 0, 0], ["Ti", "2b", 0, 0.9534, 0.5], ["P", "4c", 0.1362, 0.4493, 0.2628], ["O", "4c", 0.0068, 0.2262, 0.2809], ["O", "4c", 0.0451, 0.7112, 0.2566], ["O", "4c", 0.2206, 0.3978, 0.0741], ["O", "4c", 0.2424, 0.9406, 0.5633]], "relaxed_in": "r²SCAN+U (U = 1.4 eV on Ti)", "starting_structure": "a calculated one from the Alexandria database"}, "ground_state": {"method": "r²SCAN+U", "program": "dft", "energy_above_hull_meV_per_atom": 44, "magnetic_order": "ferromagnetic", "kind_of_order_is_decided_in_this_method": false}, "notes_on_the_results": {"notes": ["Every transition is moved up by 1.15 eV, which makes the least direct gap 3.46 eV, as in HSE06. The band gap in HSE06 is 3.33 eV, and without phonons nothing is absorbed between the two.", "The transition across r²SCAN+U's least direct gap, at a point near k = (0.06, 0.59, −0.5), is forbidden or nearly so: its Kane energy 2|p|²/m is under 0.01 eV. No transition at that point up to 3.0 eV higher has a mean Kane energy of 1 eV.", "Some polarisation reaches 1 per μm at 3.48 eV, and each has done so by 5.10 eV. But they don't all reach it at once until 5.85 eV.", "Up to 10 eV, the mean ε₂, smoothed by 0.1 eV, has peaks of 1.3 at 6.4 eV and 2.5 at 8.5 eV.", "The remaining notes are on the crystal's structure and ground state.", "The crystal's relaxation moved far from the starting structure.", "The magnetic order is undecided, since the lowest states are too close to rank with confidence.", "The gap depends on the order: in r²SCAN+U and on the same k-points, another state, with opposed spins and no net moment, has a gap that is 0.15 eV wider."]}, "run_times": {"this_property": ["HSE06 single point with band energies (12 atoms, 48 k-points, bands at 6 k-points, spin-polarised): 40 s on 16 vCPUs (AMD EPYC).", "r²SCAN+U single point with independent-particle optics, 2 runs (12 atoms, 288 k-points, spin-polarised): 38 s (1 k-point for the optics, 27 empty bands) and 3.2 min (44 empty bands, k·p interpolation between the k-points) on 16 vCPUs (AMD EPYC).", "Together these used 73 vCPU-minutes."]}}